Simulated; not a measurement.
{"property": "local vibrational modes of a defect", "host": "bulk 2H-MoS₂", "formula": "MoS2", "defect": "an interstitial H", "symbol": "H_i", "charge": "+1", "space_group_of_the_host": "P6_3/mmc", "series": ["Local modes of an interstitial atom in bulk 2H-MoS₂", "Local modes of H_i in bulk 2H-MoS₂, by charge", "Local modes of H_i(+1) across hosts"], "method": "Every value is calculated by DFT, and not measured, in the plane-wave PAW program VASP 6.6.1, and is in the meta-GGA r²SCAN unless it's under another method's name. The cell has 72 sites, on the measured lattice (Physical Review B 65, 0921051, 2002), with one mean-value k-point, a cutoff of 500 eV and the PAW files H_GW, Mo_sv_GW and S_GW. Its charge has a uniform background, and its forces no correction for that. Each run began with a rough one in PBEsol, from neutral atoms, whose mismatch in charge can set off a BRMIX warning there. The form and spin that it starts from were the lowest at this charge in HSE06, in a search of many sites, shapes and spins in our DFT code, on an earlier build, in which this charge is stable for some Fermi levels. That leaves out states whose carrier spreads into the host's bands. Such a search misses a lower form in about 4% of cases. r²SCAN relaxed that start, and moved the light atom (H#1) by ±0.02 Å along three axes. The other force constants began as the perfect supercell's in r²SCAN, with guessed springs for new bonds. Those that a local mode needs were then calculated, by further moves along it, until at least 95% of it lay along calculated moves. That analysis is by our own code. To compare methods, the screened hybrid HSE06 and the GGAs PBEsol and RPBE were each set to relax the defect in that cell, and to move it there along the highest of those modes, up to three (only the highest of a degenerate set), allowing for a small change in their shape. All keep that one lattice. Each method's own would change its values. A stretch's anharmonic levels solve Schrödinger's equation on r²SCAN's curve along that mode alone. That leaves out its coupling to bends, rotation and the neighbours' own motion, which matters most for H between two atoms or in a strong hydrogen bond. There is no dispersion term, spin–orbit coupling, temperature or zero-point expansion of the lattice.", "lab_check": "For modes of H, r²SCAN passed a check against 43 measured lines, mostly stretches, in Si, Ge, III–V and II–VI compounds and oxides. Taking the anharmonic fundamental where one is given, it was 3.3% off on average and 12% at worst, and its changes between defects in one host were 15% off, with the right sign in all 61 that were over 3%. Ten of those stretches have only a harmonic value, which was 5% too high on average. With the same anharmonic shifts, HSE06 was about 4% off (mostly too high), PBEsol 6% (mostly too low) and RPBE 3%. Over both H and heavier atoms, 45 isotope shifts were 4.6% off. Most of the measured lines were read in abstracts, reviews and tables, and no mode in a gap of the host's bands was among them.", "known_error": "In 95 defects in oxides, nitrides and other crystals with wide gaps, a cell of about twice this size changed local modes by 0.5% on average and 2.6% at most, but for one that relaxed otherwise. A 2×2×2 k-mesh changed those of about 120 defects by 0.2% on average and 3% at most. Harder PAW files at 950 eV changed 115 defects' modes by 0.5% on average and 7% at most. Moving every atom changed three defects' by at most 0.2%. A mode near a band's edge can count as local in one cell and not in another, and one can be missed if it's weakly localised, above all in a gap, or if it lies mostly on a displaced neighbour. Under 1,000 cm⁻¹ HSE06's values, which come from its forces, are now and then rough. ", "definitions": "A local mode here lies outside the perfect crystal's phonon bands (over 1% above their top, or in a gap and 2.5% clear of them), and has at least 30% of its kinetic energy on the light atoms and their neighbours. The defect's other atoms may have modes of their own, which are given apart, and only where they were calculated and lie over 2% above the bands. The point group is that of the atoms within about 3 Å of the defect, to 0.05 Å. Modes that it makes degenerate are given as one, at their mean, since the cell's shape and its k-points can split them, and can lower the point group too. Wavenumbers are harmonic unless they're called anharmonic, and are for each element's commonest isotope. Whether a mode shows in infrared absorption or Raman scattering isn't calculated. A light atom's force constants and own wavenumbers are with every other atom held, along its three principal axes, and aren't lines of a spectrum. Its quartiles are those of the wavenumbers among which its kinetic energy along that axis is shared once all atoms move. Inside the host's bands these are rough, since they rest mostly on the perfect crystal's force constants, and are no sharp lines. A small v is a vacancy.", "structure_in_r²SCAN": {"shape": "One H lies between the sites, with 1 S at 1.36 Å.", "point_group": "C3v", "atoms_Å": {"H#1": "0.000 0.000 0.000", "S#2": "0.002 0.013 -1.363"}, "largest_force_left_eV/Å": 0.006}, "electrons_in_r²SCAN": {"net_spin_μB": 0, "least_gap_within_one_spin_at_the_k_point_eV": 1.32, "energies_of_other_net_spins_above_it_unrelaxed_eV": {"2 μB": 1.31}}, "top_of_the_host's_phonon_bands_in_r²SCAN": "476 cm⁻¹, from the force constants of a perfect cell of 120 sites. Those lack the long-range field of the longest longitudinal optical waves, which may lie higher, or in a gap. Without that field a gap among the optical bands can also close, and a mode in it then isn't listed.", "local_modes": [{"r²SCAN_wavenumber_cm⁻¹": 2457, "degeneracy": 1, "lies": "416% above the host's phonon bands", "motion": "It mainly stretches S#2–H#1.", "shares_of_its_kinetic_energy": {"H#1": 0.97, "S#2": 0.03}, "moves_for_a_longest_of_1": {"H#1": "0.00 -0.01 1.00"}, "changes_of_bonds_with_those_moves": {"H#1–S#2": 1.03}, "direction_of_H#1's_move": "0° from the c axis", "isotopes_in_r²SCAN": [{"change": "D in place of H at H#1", "wavenumber_cm⁻¹": 1765, "shift_cm⁻¹": -692.0, "ratio_of_H's_to_D's": 1.392}, {"change": "³⁴S in place of ³²S at S#2", "wavenumber_cm⁻¹": 2455, "shift_cm⁻¹": -2.2}], "anharmonic_in_r²SCAN": {"fundamental_cm⁻¹": 2303, "change_from_the_harmonic_%": -6.3, "first_overtone_cm⁻¹": 4442, "fundamental_with_D_cm⁻¹": 1686, "ratio_of_H's_to_D's": 1.366, "change_in_S#2–H#1_in_Å_and_energy_in_eV": ["-0.302 1.823", "-0.151 0.334", "0.000 0.000", "0.151 0.183", "0.302 0.545", "0.453 0.912", "0.603 1.202"]}, "by_method_cm⁻¹": {"r²SCAN": 2457, "HSE06": 2495, "PBEsol": 2259, "RPBE": 2377, "r²SCAN on a shifted 2×2×2 k-mesh": 2457}, "methods'_range_as_%_of_their_mean": 9.9}, {"r²SCAN_wavenumber_cm⁻¹": 508, "degeneracy": 2, "split_in_this_cell_into_cm⁻¹": [515, 501], "lies": "7% above the host's phonon bands", "motion": "H#1 moves across its bond to S#2: a bend, or wag.", "shares_of_its_kinetic_energy": {"H#1": 0.69, "S#2": 0.26}, "isotopes_in_r²SCAN": [{"change": "D in place of H at H#1", "no_value": "It then mixes with other modes, or no longer counts as local."}], "by_method_cm⁻¹": {"r²SCAN": 515, "HSE06": 562, "PBEsol": 504, "RPBE": 500, "r²SCAN on a shifted 2×2×2 k-mesh": 510}, "methods'_range_as_%_of_their_mean": 11.8}], "light_atoms_in_r²SCAN": [{"atom": "H#1", "neighbours_Å": {"S#2": 1.363}, "principal_axes": [{"axis": "0.00 -0.01 1.00", "force_constant_eV/Å²": 21.7, "own_wavenumber_cm⁻¹": 2420, "quartiles_cm⁻¹": [2460, 2460, 2460]}, {"axis": "0.97 0.23 0.00", "force_constant_eV/Å²": 0.81, "own_wavenumber_cm⁻¹": 467, "quartiles_cm⁻¹": [380, 510, 510]}, {"axis": "-0.23 0.97 0.01", "force_constant_eV/Å²": 0.74, "own_wavenumber_cm⁻¹": 447, "quartiles_cm⁻¹": [360, 500, 500]}], "harmonic_zero_point_energy_saved_by_D_meV": 59}], "bonds_by_method_Å": {"H#1–S#2": {"r²SCAN": 1.363, "HSE06": 1.361, "PBEsol": 1.39, "RPBE": 1.372, "r²SCAN on a shifted 2×2×2 k-mesh": 1.363}}, "host_crystal": {"primitive_cell_Å": ["3.1690 0.0000 0.0000", "-1.5845 2.7444 0.0000", "0.0000 0.0000 12.3240"], "supercell_matrices": {"72 sites": [[2, 4, 0], [2, -2, 0], [-1, 0, -1]]}}, "run_times": ["r²SCAN relaxation, force constants and local modes, in VASP, in the small cell (73 atoms): 1,823 s on 16 vCPUs (AMD EPYC).", "HSE06 relaxation and displacements, in VASP, in the small cell (73 atoms): 4,968 s on 32 vCPUs (AMD EPYC).", "PBEsol relaxation and displacements, in VASP, in the small cell (73 atoms): 1,200 s on 16 vCPUs (AMD EPYC).", "RPBE relaxation and displacements, in VASP, in the small cell (73 atoms): 593 s on 16 vCPUs (AMD EPYC).", "r²SCAN relaxation and displacements, in VASP, in the small cell, on a 2×2×2 k-mesh (73 atoms): 1,698 s on 32 vCPUs (Intel Xeon).", "r²SCAN single point at another spin, in VASP, in the small cell (73 atoms): 191 s on 16 vCPUs (AMD EPYC)."]}